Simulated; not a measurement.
{"formula": "Pb2FeIrO8", "space_group": "Cmmm", "property": "magnetic ground state among collinear orders", "method": {"name": "r²SCAN", "program": "The DFT code, and the DFT code for spin–orbit coupling, in r²SCAN's locally collinear form", "known_error": "On oxides and halides that come out as metals without a U in our tests, it told rightly whether a magnet has a net moment or is an antiferromagnet in 25 of 44, and gave moments to 32 of 38 that have no magnetic order. Its competing phases and elements may have used any of our builds. Put on one zero, their energies agreed within 0.13 meV per atom in nine of ten, but about one magnetic run in fifty ended in another state."}, "notes": ["The moments are spins alone, and a site's is that within a sphere whose radius is about 0.4 of its atom's shortest bond. That holds only a third to three quarters of a 4d or 5d ion's spin.", "A label such as O1 counts that element's sites, in the structure's order.", "The values with spin–orbit coupling rest on a further run, with no atom moved and the spins started along c. All the others leave it out.", "Plain r²SCAN's moments in the antiferromagnetic metals that we tested were about right where the measured ones are large, but 1 to 2 μB too high where those are about 2 μB or less. Plain r²SCAN also gives moments, small or large, to many metals that have no magnetic order.", "The ground state's two gaps alone don't show whether spin–orbit coupling has inverted the bands.", "Without a U, r²SCAN can turn an insulating oxide or halide with moments into a metal.", "The magnetic orders were compared without spin–orbit coupling, which is strong on Ir, and can change which is lowest."], "caution": "Some of these results are doubtful; see the notes after them.", "structure": {"cell": {"a": 6.69, "b": 6.76, "c": 6.555}, "sites": [["Pb", "4k", 0, 0, 0.2463], ["Fe", "2b", 0.5, 0, 0], ["Ir", "2c", 0.5, 0, 0.5], ["O", "4g", 0.2119, 0, 0], ["O", "4h", 0.2125, 0, 0.5], ["O", "8n", 0, 0.3218, 0.2595]], "relaxed_in": "r²SCAN", "starting_structure": "a calculated one from the Alexandria database"}, "values": {"magnetic_order": "antiferromagnetic", "kind_of_order_is_decided_in_this_method": true, "net_moment_μB_per_formula_unit": 0.0, "site_moments_μB": {"Fe": [3.8, -3.8], "Ir": [0.77, -0.77], "O1": [0.09, -0.09], "O2": [0.12, -0.12], "O3": [0.18, -0.18]}, "with_spin_orbit": {"sizes_of_spin_moments_μB": {"Fe": 3.8, "Ir": 0.7, "O": {"from": 0.09, "to": 0.17}}}, "without_it_on_the_same_k_points": {"sizes_of_spin_moments_μB": {"Fe": 3.8, "Ir": 0.78, "O": {"from": 0.09, "to": 0.18}}}, "list_of_orders": [{"order": "the ground state's order (spins opposed in none of the Fe–Ir pairs at 3.28 Å and half of the Fe–Fe pairs at 4.75 Å)", "energy_meV_per_magnetic_atom": -30}, {"order": "spins opposed in none of the Fe–Ir pairs at 3.28 Å and all of the Fe–Fe pairs at 4.75 Å", "energy_meV_per_magnetic_atom": -25}, {"order": "spins opposed in half of the Fe–Ir pairs at 3.28 Å and half of the Fe–Fe pairs at 4.75 Å", "energy_meV_per_magnetic_atom": -16.3}, {"order": "spins opposed in all of the Fe–Ir pairs at 3.28 Å and half of the Fe–Fe pairs at 4.75 Å", "energy_meV_per_magnetic_atom": -6.5}, {"order": "parallel spins", "energy_meV_per_magnetic_atom": 0}, {"order": "Fe opposed to Ir (spins opposed in all of the Fe–Ir pairs at 3.28 Å and none of the Fe–Fe pairs at 4.75 Å)", "energy_meV_per_magnetic_atom": 7.9}]}, "ground_state": {"method": "r²SCAN", "program": "The DFT code, and the DFT code for spin–orbit coupling, in r²SCAN's locally collinear form", "energy_above_hull_meV_per_atom": 96}, "notes_on_the_results": {"notes": ["By their coarse meshes of k-points, the list's energies can be several meV off.", "Spins are parallel out to 3.28 Å, and opposed in half of the Fe–Fe pairs at 4.76 Å and in half of the Ir–Ir pairs at 4.76 Å. The spins form alternating (110) layers, 4.8 Å apart.", "This is the lowest state found from ten collinear starts. The list's distances and energies, per Fe or Ir atom, are from rougher runs with fewer k-points, on the structure relaxed from parallel spins. With the two compared states relaxed and with the full k-points, this state lies 30 meV per Fe or Ir atom below parallel spins. The list leaves out further states, from −11.0 up.", "In its magnetic order, a distortion shifts atoms by up to 0.01 Å, which is averaged out in the structure that is given.", "The run with the coupling has a gap of 0.05 eV, and the ground state has none without it, where one under 0.05 eV counts as none.", "With spin–orbit coupling, Ir's spin density can point many ways within each atom, and r²SCAN has no unique form for that. The run with it takes the locally collinear form, which follows the spin's direction at each point. The gap and Ir's spin can depend strongly on that choice, and on the code. The projected form, which is the DFT code's default and takes only the spin along one axis, tends to give narrower gaps, and the multicollinear form wider ones. None is known to be the most accurate.", "The integral of the spin density's size, whatever its direction, is 6.55 μB per formula unit with the coupling and 6.71 without it."]}}